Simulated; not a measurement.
{"formula": "C4H16B2N2", "space_group": "P-1", "property": "lattice thermal conductivity", "of": {"temperature_K": 300}, "method": {"name": "the phonons' Boltzmann equation with three-phonon, four-phonon and isotope scattering, and wave-like tunnelling between branches, on forces from r²SCAN+rVV10", "program": "The DFT code, phono3py 4.13 and FourPhonon 1.3, with our own scripts for the force constants", "known_error": "In our tests near 300 K, some in PBEsol, crystals that were too anharmonic for this method or had imaginary modes came out at 0.3 to 4 times the measured value."}, "notes": ["An element's sites are numbered in the order in which the structure lists them.", "Wavevectors q are in the reciprocal axes of the conventional cell.", "The remaining notes are on the crystal's structure and ground state.", "In a crystal of molecules, the gap in r²SCAN+rVV10 was typically 35 to 45% narrower than by G₀W₀ in our tests."], "caution": "Some of these results are doubtful; see the notes after them.", "structure": {"cell": {"a": 5.623, "b": 5.838, "c": 6.137, "alpha": 80.11, "beta": 81.91, "gamma": 66.43}, "sites": [["C", "2i", 0.1759, 0.1672, 0.1723], ["C", "2i", 0.2856, 0.6707, 0.7304], ["H", "2i", 0.1637, 0.7107, 0.316], ["H", "2i", 0.1425, 0.1387, 0.0095], ["H", "2i", 0.2261, 0.1517, 0.6002], ["H", "2i", 0.1776, 0.3552, 0.1622], ["H", "2i", 0.2905, 0.4804, 0.738], ["H", "2i", 0.3171, 0.6991, 0.894], ["H", "2i", 0.3635, 0.0276, 0.2214], ["H", "2i", 0.44, 0.6922, 0.6111], ["B", "2i", 0.0192, 0.1381, 0.5889], ["N", "2i", 0.0318, 0.8572, 0.662]], "relaxed_in": "r²SCAN+rVV10", "starting_structure": "a measured one from the Crystallography Open Database"}, "values": {"conductivity_W_per_m_K": null}, "ground_state": {"method": "r²SCAN+rVV10", "program": "dft", "energy_above_hull_meV_per_atom": 228, "magnetic_order": "none"}, "notes_on_the_results": {"notes": ["The conductivity isn't settled, since the calculation gives its phonons a mean width of 33.0% of their frequencies, counting none as over 100%, which is too wide for the method, whose limit is 8%. That width may be the method's error, since the crystal has stiff bonds, with phonons up to 3141 cm⁻¹, and where such bonds swing, as in a molecular ion, this method can overstate four-phonon scattering. Without four-phonon scattering, whose calculated rates are unsure once they are so high, the mean width would be 1.6%. The fitted force constants give no imaginary phonon.", "Much of the heat would pass by tunnelling between modes, which this method overestimates in a crystal of weakly bound layers, chains or molecules. The solution itself came to 3.52 W/(m K), as a mean over directions. That and the figures below may be far off, and count as no values. In our tests, crystals that were too anharmonic mostly came out at 0.4 to 0.9 times their measured conductivities, but CuI at 4 times. The force constants were fitted to the forces in 142 randomly displaced supercells, with Born charges found by perturbation theory with r²SCAN.", "By direction, the solution came to 3.51 W/(m K) along a, 3.75 along b and 3.39 along c, and its principal values are 3.26, 3.52 and 3.77. The lowest lies 44° from c. The lowest isn't settled, since much of it is tunnelling between modes, which this method overestimates across weakly bound layers or chains. The middle principal value, 3.52, may be too high, since 88% of it is tunnelling between modes, which this method overestimates across weakly bound chains or molecules.", "The heat capacity is 1.68 MJ/(m³ K). In displacements as large as classical thermal motion's, the cubic forces are 13% of the harmonic ones. The strongest bonds set that figure, which says little of a loosely held atom. Over all the modes, most of which carry little heat, the phonons' widths are on average 33.0% of their frequencies, and would be 1.6% without four-phonon scattering. Four-phonon collisions make 44% of the scattering of those that carry the heat.", "Half of the heat is carried by phonons below 53 cm⁻¹, and nine tenths below 88, in a spectrum that reaches 3141 and whose widest gap runs from 1512 to 2451. Half is carried by free paths of over 6.5 nm, in modes that hold 0.81% of the heat capacity. Half is carried by phonons that are faster than 2.4 km/s, and half by those that live longer than 2.7 ps. These medians follow whichever modes still carry the heat, so more scattering can raise them.", "By frequency, 32% of the heat is carried below 40 cm⁻¹, and from there, in steps of 20 cm⁻¹, the shares are 40, 15, 7 and 3%, with 2% above 120. By branch, counted from the lowest at each wavevector, the first 6 carry 26, 29, 33, 4, 3 and 2%, and the other 66 together 3%.", "These are the 8 modes with the largest shares of the heat on this mesh of 245 wavevectors, each with its number of equivalent wavevectors, its frequency, speed and lifetime, and their joint share: branch 3 at q = (0, 0, 1/5), ×2, 54 cm⁻¹, 4.4 km/s, 4.8 ps, 9.0%; branch 3 at q = (0, 1/7, 0), ×2, 35 cm⁻¹, 3.7 km/s, 3.5 ps, 3.4%; branch 3 at q = (1/7, 0, 0), ×2, 42 cm⁻¹, 4.0 km/s, 2.8 ps, 3.2%; branch 3 at q = (1/7, 0, −1/5), ×2, 60 cm⁻¹, 3.6 km/s, 3.2 ps, 2.9%; branch 1 at q = (0, 1/7, 0), ×2, 25 cm⁻¹, 2.8 km/s, 4.9 ps, 2.6%; branch 1 at q = (0, 0, 1/5), ×2, 22 cm⁻¹, 2.0 km/s, 7.0 ps, 2.6%; branch 2 at q = (1/7, 1/7, 0), ×2, 27 cm⁻¹, 2.6 km/s, 4.5 ps, 2.3%; branch 2 at q = (1/7, 0, 0), ×2, 20 cm⁻¹, 2.2 km/s, 6.4 ps, 2.3%. The modes nearest Γ also stand for the longer waves that the mesh misses, so their shares, and those of the lowest frequencies, depend on the mesh. The four-phonon rates are sampled at random, so the lifetime and share of a mode that is scattered mostly that way can be far off.", "It would be 36% higher without four-phonon scattering, the same with one isotope of each element, and the same by relaxation times. Tunnelling between modes gives 88% of it, or 3.1 W/(m K), which is left out of the shares of the heat above. Our own correction for the longest sound waves, which phono3py's mesh samples poorly, gives 3% of the conductivity. In grains of 100 nm, whose walls scatter every phonon, it is 3.48 W/(m K), or 99% as much. That includes 3.1 W/(m K) of tunnelling, which was calculated again with the walls' scattering added to the modes' widths. Of the heat in those grains, tunnelling aside, half is carried below 53 cm⁻¹ and nine tenths below 88, and the lowest three branches carry 87%. Tunnelling isn't calculated again for the mean values without four-phonon scattering and with one isotope of each element, but is held at 3.1 W/(m K).", "By the fitted force constants, the lowest optical mode at Γ is 79 cm⁻¹, with 60% of its kinetic energy on C (32% on C1 and 28% on C2) and 27% on H; and the lowest mode of the waves that double the cell, at q = (0, 0, 1/2), is 41 cm⁻¹, with 31% of its kinetic energy on B, 29% on C (18% on C2 and 12% on C1), 24% on N and 16% on H. A mode can be low because its atoms are heavy, so these shares needn't show which atom is held most loosely.", "At 300 K its phonons are strongly damped. Heat then also shifts their frequencies, which is left out, and can change the value by a third or more. The widths and the four-phonon share may be too high, and the conductivity too low, since the crystal has stiff bonds, with phonons up to 3141 cm⁻¹, and where such bonds swing, as in a molecular ion, this method can overstate four-phonon scattering. Hydrogen's zero-point motion is large, and its effect on the force constants is left out. In our test, r²SCAN gave LiH 1.5 times its measured conductivity, and NaH 3 times a pressed pellet's.", "In its harmonic spectrum, by frozen waves, a mode at Γ or on the zone's boundary is too soft, beside the calculation's noise, to be sure of its frequency or that it's real.", "The remaining notes are on the crystal's structure and ground state.", "Its volume ends 8% smaller than in the measured structure from which it began. The calculation leaves out thermal and zero-point expansion."]}, "run_times": {"this_property": ["Drawing of randomly displaced supercells: 6 s on 4 vCPUs (AMD EPYC).", "r²SCAN+rVV10 single point, 142 runs: from 3 s (72 atoms, 6 k-points) to 23 s (120 atoms, 9 k-points) on 16 vCPUs, summing to 20 min.", "r²SCAN+rVV10 single point, 4 runs (72 atoms, 4 k-points): 12 to 16 s each on 4 vCPUs (Intel Xeon), summing to 56 s.", "r²SCAN DFPT permittivity and Born charges with their ground state (24 atoms, 60 k-points, further k-points of its own for the field's response): 11 s on 16 vCPUs (Intel Xeon).", "phono3py and FourPhonon, phonon Boltzmann transport with three-phonon scattering and randomly sampled four-phonon processes, after a fit of force constants to given forces (24 atoms, 245 three-phonon q-points): 16 min on 16 vCPUs (AMD EPYC).", "Together these used 9.5 vCPU-hours."]}}